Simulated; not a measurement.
{"material": "amorphous SiO₂ on Ge", "family": "amorphous insulators on silicon, germanium and other cubic channels", "design": {"channel": "Ge", "host": "Si", "guest": null, "share": 0.2, "nitrogen": 0}, "what": "one periodic stack of amorphous SiO₂ and Ge(001), with two interfaces", "formula": "Ge88O110Si47", "method": "A stack is periodic, with two abrupt interfaces on Ge(001), and has no native oxide, interlayer, hydrogen or fixed charge. The insulator has just enough extra anions to take the electrons of the faces' cut bonds. The insulator was melted and quenched between the faces by the learned potential PET-MAD, with every mass set to 25 u, under restraints that keep the channel whole, its back bonds free of anions, the anions apart and the film unpolarised. Then r²SCAN relaxed it for up to about eight steps at one k-point, with the channel's inner planes held, and lined up the two sides by the potentials at their atoms. The insulator's edges are medians over 6 cells of the glass alone, which PET-MAD quenched and r²SCAN relaxed. They are from PBE0 with 1/ε∞ of exact exchange, in one snapshot of PET-MAD's zero-point and 300 K vibrations. The channel's edges are HSE06's at r²SCAN's lattice, with the valence edge raised as spin–orbit coupling raises r²SCAN's. The code is our DFT code, but for the channel's lattice and spin–orbit shift and the glass's ε∞, which are VASP's.", "check_against_measurements": {"summary": "This method failed its check, against internal photoemission from one group on 12 channels and photoemission from seven groups on silicon. Between channels, a change in the insulator's conduction edge over the channel's valence edge was 0.68 eV off (root mean square), where 0.5 was allowed and predicting no change gives 0.70. A change of insulator was 0.69 eV off for electrons, against 0.64, and 0.87 for holes, against 0.92. Without silica, both were about twice as far off as predicting no change. Against internal photoemission, the conduction edges of insulators other than silica lay 0.5 eV too low on silicon, on average, and 0.5 eV too high on germanium. Barriers for holes were 0.7 eV too high on average, and Al₂O₃'s and HfO₂'s on silicon 0.9 to 2.3 eV too high. Nine of the alloy channels weren't compared, SiGe among them. The channel's gap, which the barrier for electrons subtracts, is unchecked, as are the density, the permittivity and the bonds.", "properties": {}}, "caveats": ["The potential feels no long-range field, and it sets where the ions near the interface end up, and so the interface's dipole. Melting eight pairs again in r²SCAN moved their mean barriers by up to 0.7 eV, and the standard errors leave that out.", "A stack has a gap if r²SCAN gives it over 0.3 eV at its one k-point. The others are averaged in, and the mean is unsound if they are the majority.", "By our own rule, a cell is partly crystallised if its cations' strongest Bragg peak is over half a perfect crystal's. Glassy ones have 0.15 to 0.4 of it, and some lie between.", "The hybrid's gaps of these glasses can miss those of real films by about 2 eV either way. Silica's is 9.9 eV against a measured 8.9 (Afanas'ev and Stesmans, 2000)."], "this_stack": {"electron_barrier_ev": 3.506, "hole_barrier_ev": 5.706, "r2scan_gap_at_one_k_point_ev": 0.171}, "mean_of_all_stacks": {"electron_barrier_ev": 4.384, "hole_barrier_ev": 4.828, "percent_with_a_gap": 60.0}, "partly_crystallised": false, "strongest_bragg_peak_of_the_cations": 0.183, "mean_atom_of_the_channel_faces": {"bonds_to_insulator_anions": 1.938, "bonds_to_insulator_cations": 0.0, "bonds_along_the_face": 0.0, "share_with_under_four_bonds": 0.125}, "largest_force_left_ev_angstrom": 0.315, "quench_ps": 13.8, "structure_from_learned_potential": {"lattice_angstrom": [[11.361, 0.0, 0.0], [0.0, 11.361, 0.0], [0.0, 0.0, 33.806]], "sites_fractional": [["Ge", 0.9764, 0.9728, 0.4211], ["Ge", 0.261, 0.2628, 0.4092], ["Ge", 0.0377, 0.5165, 0.4155], ["Ge", 0.2418, 0.7273, 0.427], ["Ge", 0.5232, 0.0217, 0.4122], ["Ge", 0.7396, 0.2233, 0.4387], ["Ge", 0.499, 0.4422, 0.4324], ["Ge", 0.7704, 0.7537, 0.4097], ["Ge", 0.1386, 0.3879, 0.3677], ["Ge", 0.3769, 0.121, 0.3725], ["Ge", 0.1345, 0.8703, 0.3824], ["Ge", 0.4239, 0.6389, 0.4004], ["Ge", 0.6451, 0.3527, 0.3829], ["Ge", 0.8703, 0.1332, 0.3827], ["Ge", 0.6302, 0.8755, 0.3731], ["Ge", 0.8843, 0.6115, 0.374], ["Ge", 0.9991, 0.2501, 0.3375], ["Ge", 0.2469, 0.9942, 0.3361], ["Ge", 0.0061, 0.751, 0.3368], ["Ge", 0.2732, 0.5212, 0.3358], ["Ge", 0.5044, 0.2546, 0.3361], ["Ge", 0.7578, 0.0064, 0.3358], ["Ge", 0.4978, 0.7445, 0.3379], ["Ge", 0.7462, 0.4919, 0.3373], ["Ge", 0.125, 0.125, 0.2941], ["Ge", 0.375, 0.375, 0.2941], ["Ge", 0.125, 0.625, 0.2941], ["Ge", 0.375, 0.875, 0.2941], ["Ge", 0.625, 0.125, 0.2941], ["Ge", 0.875, 0.375, 0.2941], ["Ge", 0.625, 0.625, 0.2941], ["Ge", 0.875, 0.875, 0.2941], ["Ge", 0.0, 0.0, 0.252], ["Ge", 0.25, 0.25, 0.252], ["Ge", 0.0, 0.5, 0.252], ["Ge", 0.25, 0.75, 0.252], ["Ge", 0.5, 0.0, 0.252], ["Ge", 0.75, 0.25, 0.252], ["Ge", 0.5, 0.5, 0.252], ["Ge", 0.75, 0.75, 0.252], ["Ge", 0.125, 0.375, 0.21], ["Ge", 0.375, 0.125, 0.21], ["Ge", 0.125, 0.875, 0.21], ["Ge", 0.375, 0.625, 0.21], ["Ge", 0.625, 0.375, 0.21], ["Ge", 0.875, 0.125, 0.21], ["Ge", 0.625, 0.875, 0.21], ["Ge", 0.875, 0.625, 0.21], ["Ge", 0.0, 0.25, 0.168], ["Ge", 0.25, 0.0, 0.168], ["Ge", 0.0, 0.75, 0.168], ["Ge", 0.25, 0.5, 0.168], ["Ge", 0.5, 0.25, 0.168], ["Ge", 0.75, 0.0, 0.168], ["Ge", 0.5, 0.75, 0.168], ["Ge", 0.75, 0.5, 0.168], ["Ge", 0.125, 0.125, 0.126], ["Ge", 0.375, 0.375, 0.126], ["Ge", 0.125, 0.625, 0.126], ["Ge", 0.375, 0.875, 0.126], ["Ge", 0.625, 0.125, 0.126], ["Ge", 0.875, 0.375, 0.126], ["Ge", 0.625, 0.625, 0.126], ["Ge", 0.875, 0.875, 0.126], ["Ge", 0.0084, 0.9949, 0.0793], ["Ge", 0.2471, 0.2507, 0.0827], ["Ge", 0.0032, 0.5051, 0.0835], ["Ge", 0.2576, 0.7482, 0.0819], ["Ge", 0.4964, 0.0031, 0.0826], ["Ge", 0.7501, 0.2454, 0.0851], ["Ge", 0.5055, 0.4937, 0.0864], ["Ge", 0.7543, 0.7514, 0.0832], ["Ge", 0.1201, 0.3764, 0.041], ["Ge", 0.3923, 0.1513, 0.0406], ["Ge", 0.1514, 0.8744, 0.0341], ["Ge", 0.3878, 0.615, 0.0439], ["Ge", 0.6181, 0.3631, 0.0443], ["Ge", 0.8677, 0.1225, 0.0411], ["Ge", 0.621, 0.8678, 0.042], ["Ge", 0.8961, 0.6436, 0.0404], ["Ge", 0.9562, 0.2874, 0.0007], ["Ge", 0.285, 0.0209, 0.9944], ["Ge", 0.0263, 0.7597, 0.9857], ["Ge", 0.2613, 0.4956, 0.0018], ["Ge", 0.4808, 0.2962, 0.9848], ["Ge", 0.7293, 0.0042, 0.994], ["Ge", 0.5504, 0.6892, 0.0001], ["Ge", 0.7633, 0.4938, 0.0151], ["O", 0.4304, 0.9564, 0.448], ["O", 0.9877, 0.2529, 0.7275], ["O", 0.2514, 0.3905, 0.6822], ["O", 0.3932, 0.9707, 0.9593], ["O", 0.6836, 0.5971, 0.8349], ["Si", 0.8296, 0.4374, 0.541], ["O", 0.3978, 0.2729, 0.535], ["O", 0.0183, 0.0506, 0.9128], ["O", 0.9895, 0.8867, 0.5448], ["O", 0.5013, 0.8136, 0.6926], ["O", 0.019, 0.4192, 0.4574], ["O", 0.7681, 0.4562, 0.5838], ["O", 0.3008, 0.5469, 0.7498], ["O", 0.7448, 0.818, 0.708], ["O", 0.7484, 0.3778, 0.8486], ["O", 0.8293, 0.3026, 0.5271], ["Si", 0.2982, 0.0653, 0.6346], ["O", 0.9688, 0.8981, 0.9698], ["O", 0.3624, 0.5026, 0.5384], ["O", 0.6716, 0.2777, 0.6226], ["O", 0.7651, 0.5089, 0.5058], ["O", 0.9242, 0.153, 0.662], ["Si", 0.711, 0.3222, 0.7362], ["O", 0.7297, 0.8559, 0.9701], ["Si", 0.5769, 0.5016, 0.6823], ["O", 0.1438, 0.4556, 0.9235], ["O", 0.3624, 0.3922, 0.7955], ["O", 0.2957, 0.3861, 0.8691], ["O", 0.3374, 0.3281, 0.6082], ["Si", 0.7101, 0.8574, 0.9221], ["O", 0.1376, 0.9465, 0.7608], ["O", 0.319, 0.6081, 0.8256], ["O", 0.7264, 0.7224, 0.5294], ["O", 0.9359, 0.6646, 0.5], ["O", 0.0733, 0.828, 0.6186], ["Si", 0.9221, 0.9716, 0.5134], ["Si", 0.8578, 0.1952, 0.5567], ["O", 0.5248, 0.3787, 0.8441], ["O", 0.6422, 0.8998, 0.5689], ["O", 0.0603, 0.3963, 0.8544], ["O", 0.2725, 0.6524, 0.9069], ["O", 0.0386, 0.4763, 0.7351], ["Si", 0.0153, 0.9189, 0.7371], ["Si", 0.0067, 0.6145, 0.539], ["Si", 0.997, 0.5265, 0.8544], ["O", 0.6693, 0.5914, 0.9882], ["O", 0.1603, 0.2286, 0.8982], ["Si", 0.5043, 0.1204, 0.8609], ["O", 0.5947, 0.0756, 0.9779], ["O", 0.516, 0.423, 0.4849], ["O", 0.1107, 0.6452, 0.4339], ["O", 0.7625, 0.1958, 0.7193], ["O", 0.4814, 0.6351, 0.8771], ["O", 0.5499, 0.8452, 0.501], ["O", 0.961, 0.6859, 0.5772], ["O", 0.1201, 0.2711, 0.6332], ["O", 0.4084, 0.9776, 0.6435], ["O", 0.3432, 0.8159, 0.8585], ["O", 0.6515, 0.514, 0.9066], ["Si", 0.6472, 0.405, 0.6014], ["Si", 0.7388, 0.5084, 0.8683], ["O", 0.1894, 0.1021, 0.9639], ["O", 0.295, 0.111, 0.5887], ["Si", 0.914, 0.9787, 0.9346], ["O", 0.3392, 0.9696, 0.7172], ["O", 0.0363, 0.6947, 0.9388], ["O", 0.8227, 0.4106, 0.7336], ["O", 0.9378, 0.0329, 0.7277], ["O", 0.5957, 0.487, 0.6356], ["Si", 0.3839, 0.5321, 0.792], ["Si", 0.9663, 0.8243, 0.5874], ["O", 0.3526, 0.9448, 0.7946], ["Si", 0.6737, 0.8539, 0.5251], ["O", 0.1492, 0.6093, 0.5338], ["O", 0.1564, 0.3728, 0.5245], ["O", 0.4369, 0.5245, 0.6879], ["O", 0.7325, 0.1349, 0.5668], ["O", 0.2114, 0.6157, 0.6929], ["O", 0.3137, 0.1782, 0.6637], ["O", 0.6832, 0.7316, 0.9031], ["O", 0.5601, 0.4035, 0.5634], ["O", 0.8793, 0.6369, 0.738], ["Si", 0.3857, 0.2195, 0.5793], ["O", 0.3635, 0.4017, 0.9773], ["Si", 0.1628, 0.3668, 0.8869], ["Si", 0.462, 0.402, 0.5287], ["Si", 0.4318, 0.8813, 0.8285], ["O", 0.7051, 0.7317, 0.776], ["O", 0.933, 0.101, 0.533], ["Si", 0.5139, 0.027, 0.9415], ["O", 0.9622, 0.5517, 0.8078], ["O", 0.8744, 0.8572, 0.425], ["O", 0.2712, 0.8132, 0.6649], ["Si", 0.2769, 0.9158, 0.7565], ["Si", 0.8983, 0.1543, 0.7094], ["O", 0.8314, 0.9079, 0.9027], ["O", 0.6134, 0.3862, 0.7077], ["O", 0.396, 0.1916, 0.8395], ["O", 0.6275, 0.1763, 0.8449], ["Si", 0.6076, 0.6719, 0.804], ["O", 0.5256, 0.7841, 0.8138], ["Si", 0.3897, 0.3334, 0.8388], ["O", 0.5049, 0.9874, 0.8465], ["O", 0.783, 0.933, 0.5067], ["O", 0.621, 0.1158, 0.4374], ["O", 0.7385, 0.6758, 0.4536], ["Si", 0.3861, 0.8885, 0.6804], ["O", 0.5111, 0.7395, 0.4327], ["O", 0.4861, 0.1291, 0.9085], ["Si", 0.1421, 0.3674, 0.4762], ["O", 0.6571, 0.7959, 0.6376], ["O", 0.8733, 0.5375, 0.8781], ["O", 0.3177, 0.7724, 0.4727], ["Si", 0.642, 0.3087, 0.8283], ["Si", 0.4526, 0.8255, 0.466], ["O", 0.9179, 0.8427, 0.7612], ["O", 0.8484, 0.8819, 0.6062], ["Si", 0.1438, 0.6039, 0.9229], ["Si", 0.9786, 0.2657, 0.6383], ["Si", 0.9507, 0.3846, 0.7141], ["O", 0.0597, 0.8569, 0.6959], ["O", 0.0089, 0.2474, 0.9543], ["Si", 0.2313, 0.4994, 0.5205], ["O", 0.0967, 0.6759, 0.7623], ["O", 0.9453, 0.3823, 0.6655], ["Si", 0.2539, 0.296, 0.6463], ["Si", 0.6447, 0.148, 0.6042], ["O", 0.6387, 0.6246, 0.6938], ["O", 0.8545, 0.3989, 0.9855], ["O", 0.2397, 0.479, 0.4718], ["O", 0.5152, 0.5784, 0.782], ["Si", 0.7077, 0.9029, 0.6113], ["O", 0.6742, 0.0314, 0.6307], ["O", 0.5032, 0.6837, 0.9502], ["Si", 0.7934, 0.6453, 0.496], ["O", 0.8247, 0.07, 0.9571], ["O", 0.9972, 0.9841, 0.4728], ["O", 0.3902, 0.3383, 0.4224], ["Si", 0.3475, 0.6761, 0.8685], ["O", 0.1926, 0.6038, 0.9736], ["Si", 0.9875, 0.5825, 0.7629], ["Si", 0.2144, 0.6669, 0.738], ["Si", 0.5786, 0.6375, 0.9123], ["O", 0.0866, 0.6154, 0.8747], ["O", 0.2957, 0.7746, 0.7486], ["Si", 0.8101, 0.7592, 0.7462], ["Si", 0.1421, 0.8736, 0.6568], ["Si", 0.0959, 0.1551, 0.9329], ["O", 0.5907, 0.9334, 0.9162], ["O", 0.9625, 0.4819, 0.5461], ["O", 0.5093, 0.1579, 0.5911], ["O", 0.6574, 0.3078, 0.7801], ["O", 0.1722, 0.0095, 0.6464], ["O", 0.9254, 0.252, 0.5944], ["Si", 0.634, 0.7641, 0.6833], ["O", 0.1822, 0.2463, 0.455], ["Si", 0.304, 0.5084, 0.6993]]}, "structure_after_r2scan": {"lattice_angstrom": [[11.361, 0.0, 0.0], [0.0, 11.361, 0.0], [0.0, 0.0, 33.806]], "sites_fractional": [["Ge", 0.961, 0.9769, 0.422], ["Ge", 0.2544, 0.2657, 0.4103], ["Ge", 0.0261, 0.5198, 0.4156], ["Ge", 0.2278, 0.7288, 0.427], ["Ge", 0.5124, 0.0262, 0.4126], ["Ge", 0.7267, 0.2228, 0.4402], ["Ge", 0.4827, 0.4505, 0.4331], ["Ge", 0.7618, 0.7587, 0.4099], ["Ge", 0.1332, 0.3918, 0.3695], ["Ge", 0.3698, 0.1257, 0.3724], ["Ge", 0.1249, 0.8761, 0.3825], ["Ge", 0.4068, 0.6427, 0.3958], ["Ge", 0.6385, 0.3569, 0.3828], ["Ge", 0.8609, 0.1394, 0.3811], ["Ge", 0.6239, 0.8813, 0.3743], ["Ge", 0.8758, 0.6161, 0.3744], ["Ge", 0.9986, 0.2505, 0.3375], ["Ge", 0.2445, 0.9939, 0.3359], ["Ge", 0.0035, 0.7513, 0.3371], ["Ge", 0.2724, 0.5187, 0.337], ["Ge", 0.503, 0.256, 0.3364], ["Ge", 0.7561, 0.0061, 0.336], ["Ge", 0.4987, 0.7474, 0.3373], ["Ge", 0.7439, 0.4916, 0.3368], ["Ge", 0.125, 0.125, 0.2941], ["Ge", 0.375, 0.375, 0.2941], ["Ge", 0.125, 0.625, 0.2941], ["Ge", 0.375, 0.875, 0.2941], ["Ge", 0.625, 0.125, 0.2941], ["Ge", 0.875, 0.375, 0.2941], ["Ge", 0.625, 0.625, 0.2941], ["Ge", 0.875, 0.875, 0.2941], ["Ge", 0.0, 0.0, 0.252], ["Ge", 0.25, 0.25, 0.252], ["Ge", 0.0, 0.5, 0.252], ["Ge", 0.25, 0.75, 0.252], ["Ge", 0.5, 0.0, 0.252], ["Ge", 0.75, 0.25, 0.252], ["Ge", 0.5, 0.5, 0.252], ["Ge", 0.75, 0.75, 0.252], ["Ge", 0.125, 0.375, 0.21], ["Ge", 0.375, 0.125, 0.21], ["Ge", 0.125, 0.875, 0.21], ["Ge", 0.375, 0.625, 0.21], ["Ge", 0.625, 0.375, 0.21], ["Ge", 0.875, 0.125, 0.21], ["Ge", 0.625, 0.875, 0.21], ["Ge", 0.875, 0.625, 0.21], ["Ge", 0.0, 0.25, 0.168], ["Ge", 0.25, 0.0, 0.168], ["Ge", 0.0, 0.75, 0.168], ["Ge", 0.25, 0.5, 0.168], ["Ge", 0.5, 0.25, 0.168], ["Ge", 0.75, 0.0, 0.168], ["Ge", 0.5, 0.75, 0.168], ["Ge", 0.75, 0.5, 0.168], ["Ge", 0.125, 0.125, 0.126], ["Ge", 0.375, 0.375, 0.126], ["Ge", 0.125, 0.625, 0.126], ["Ge", 0.375, 0.875, 0.126], ["Ge", 0.625, 0.125, 0.126], ["Ge", 0.875, 0.375, 0.126], ["Ge", 0.625, 0.625, 0.126], ["Ge", 0.875, 0.875, 0.126], ["Ge", 0.0068, 0.9952, 0.0797], ["Ge", 0.2435, 0.2525, 0.0834], ["Ge", 0.0011, 0.5052, 0.0843], ["Ge", 0.2548, 0.7504, 0.0826], ["Ge", 0.4959, 0.0046, 0.0831], ["Ge", 0.7498, 0.2447, 0.0855], ["Ge", 0.5013, 0.496, 0.0866], ["Ge", 0.7528, 0.7526, 0.084], ["Ge", 0.1133, 0.373, 0.0414], ["Ge", 0.3832, 0.1447, 0.0412], ["Ge", 0.1448, 0.8716, 0.0342], ["Ge", 0.3773, 0.6128, 0.0447], ["Ge", 0.6139, 0.3616, 0.0456], ["Ge", 0.861, 0.1168, 0.0414], ["Ge", 0.6142, 0.8643, 0.0428], ["Ge", 0.8894, 0.6401, 0.0417], ["Ge", 0.9451, 0.2839, 0.0026], ["Ge", 0.2761, 0.0156, 0.9953], ["Ge", 0.012, 0.755, 0.9902], ["Ge", 0.2536, 0.4909, 0.0035], ["Ge", 0.4719, 0.29, 0.9922], ["Ge", 0.7167, 0.0013, 0.9944], ["Ge", 0.5394, 0.6871, 0.0018], ["Ge", 0.7555, 0.495, 0.0166], ["O", 0.4135, 0.9583, 0.4461], ["O", 0.9501, 0.2597, 0.7282], ["O", 0.2256, 0.3948, 0.6821], ["O", 0.3843, 0.967, 0.9597], ["O", 0.6491, 0.5986, 0.8334], ["Si", 0.8015, 0.4467, 0.5425], ["O", 0.3747, 0.2787, 0.5344], ["O", 0.0098, 0.0365, 0.9164], ["O", 0.9624, 0.8963, 0.5445], ["O", 0.4699, 0.8197, 0.6919], ["O", 0.0035, 0.4193, 0.4568], ["O", 0.7419, 0.4654, 0.5858], ["O", 0.2675, 0.5495, 0.7497], ["O", 0.7128, 0.8217, 0.708], ["O", 0.7118, 0.378, 0.8467], ["O", 0.7957, 0.3124, 0.5281], ["Si", 0.2662, 0.0701, 0.633], ["O", 0.9485, 0.8918, 0.9745], ["O", 0.3377, 0.5062, 0.5397], ["O", 0.6441, 0.2836, 0.6231], ["O", 0.7371, 0.521, 0.5082], ["O", 0.897, 0.1618, 0.6616], ["Si", 0.674, 0.3274, 0.7347], ["O", 0.7082, 0.8517, 0.9703], ["Si", 0.5423, 0.5094, 0.6816], ["O", 0.1201, 0.4473, 0.9262], ["O", 0.3292, 0.3902, 0.7943], ["O", 0.259, 0.3856, 0.8674], ["O", 0.3103, 0.3326, 0.608], ["Si", 0.6946, 0.8544, 0.9224], ["O", 0.1033, 0.9534, 0.7594], ["O", 0.2895, 0.6038, 0.8261], ["O", 0.7142, 0.738, 0.5282], ["O", 0.9164, 0.6646, 0.4983], ["O", 0.0431, 0.8295, 0.6178], ["Si", 0.8997, 0.9857, 0.5132], ["Si", 0.8289, 0.2049, 0.5569], ["O", 0.489, 0.3772, 0.8433], ["O", 0.617, 0.9077, 0.5676], ["O", 0.0216, 0.3886, 0.8586], ["O", 0.2448, 0.6468, 0.9072], ["O", 0.0023, 0.4817, 0.7359], ["Si", 0.9806, 0.926, 0.7358], ["Si", 0.9833, 0.6165, 0.538], ["Si", 0.9643, 0.5215, 0.8571], ["O", 0.6551, 0.5874, 0.9896], ["O", 0.1381, 0.2225, 0.8993], ["Si", 0.4716, 0.1193, 0.8614], ["O", 0.5816, 0.0756, 0.9788], ["O", 0.4964, 0.4362, 0.4861], ["O", 0.0981, 0.6474, 0.4355], ["O", 0.7272, 0.2029, 0.717], ["O", 0.4521, 0.6469, 0.8777], ["O", 0.5323, 0.8489, 0.4992], ["O", 0.9343, 0.6912, 0.5751], ["O", 0.0893, 0.2852, 0.6324], ["O", 0.3754, 0.9824, 0.643], ["O", 0.3014, 0.814, 0.857], ["O", 0.6163, 0.5145, 0.905], ["Si", 0.6202, 0.411, 0.6018], ["Si", 0.703, 0.5084, 0.8667], ["O", 0.1811, 0.1019, 0.9657], ["O", 0.2665, 0.1175, 0.5874], ["Si", 0.9014, 0.9682, 0.937], ["O", 0.3072, 0.9734, 0.717], ["O", 0.0172, 0.6874, 0.9436], ["O", 0.785, 0.4168, 0.7333], ["O", 0.9011, 0.0389, 0.7266], ["O", 0.5618, 0.4915, 0.6352], ["Si", 0.3519, 0.5304, 0.7916], ["Si", 0.9376, 0.8291, 0.5859], ["O", 0.3169, 0.9494, 0.7944], ["Si", 0.654, 0.8657, 0.5236], ["O", 0.1258, 0.6109, 0.5338], ["O", 0.1339, 0.3754, 0.5243], ["O", 0.4034, 0.5387, 0.6873], ["O", 0.7055, 0.1412, 0.567], ["O", 0.1756, 0.62, 0.6935], ["O", 0.2781, 0.1819, 0.6628], ["O", 0.6581, 0.7315, 0.9029], ["O", 0.5366, 0.4073, 0.5634], ["O", 0.843, 0.6404, 0.7422], ["Si", 0.3588, 0.2252, 0.5785], ["O", 0.3621, 0.3985, 0.9806], ["Si", 0.1313, 0.3609, 0.8886], ["Si", 0.4389, 0.4082, 0.5286], ["Si", 0.3923, 0.8819, 0.8284], ["O", 0.669, 0.7426, 0.7767], ["O", 0.9101, 0.113, 0.5345], ["Si", 0.5023, 0.0284, 0.9415], ["O", 0.9387, 0.549, 0.8099], ["O", 0.8673, 0.8562, 0.4289], ["O", 0.2382, 0.8178, 0.6651], ["Si", 0.2424, 0.9206, 0.7559], ["Si", 0.864, 0.1614, 0.7084], ["O", 0.822, 0.895, 0.9049], ["O", 0.5752, 0.3936, 0.7073], ["O", 0.3611, 0.1898, 0.841], ["O", 0.5916, 0.174, 0.8422], ["Si", 0.5719, 0.6756, 0.8032], ["O", 0.4858, 0.7852, 0.813], ["Si", 0.3539, 0.3312, 0.838], ["O", 0.4639, 0.984, 0.8495], ["O", 0.7599, 0.9505, 0.5061], ["O", 0.6088, 0.1166, 0.4399], ["O", 0.72, 0.6787, 0.4526], ["Si", 0.3536, 0.8935, 0.6798], ["O", 0.4928, 0.7408, 0.4307], ["O", 0.467, 0.1312, 0.9094], ["Si", 0.1257, 0.3673, 0.4757], ["O", 0.6271, 0.8032, 0.637], ["O", 0.8368, 0.5363, 0.8779], ["O", 0.303, 0.7742, 0.4724], ["Si", 0.6056, 0.3078, 0.8266], ["Si", 0.4363, 0.8275, 0.4639], ["O", 0.8851, 0.8491, 0.7604], ["O", 0.8204, 0.8858, 0.6058], ["Si", 0.1205, 0.5957, 0.926], ["Si", 0.9482, 0.2763, 0.6381], ["Si", 0.9142, 0.3915, 0.7146], ["O", 0.0258, 0.8648, 0.6946], ["O", 0.9933, 0.2368, 0.9564], ["Si", 0.2086, 0.5017, 0.5203], ["O", 0.0632, 0.6797, 0.7634], ["O", 0.9127, 0.3905, 0.6661], ["Si", 0.2241, 0.3022, 0.6454], ["Si", 0.6173, 0.1542, 0.6042], ["O", 0.6073, 0.6308, 0.693], ["O", 0.844, 0.3951, 0.9875], ["O", 0.2231, 0.4794, 0.4721], ["O", 0.4821, 0.5793, 0.781], ["Si", 0.6798, 0.909, 0.6104], ["O", 0.6469, 0.037, 0.6304], ["O", 0.4844, 0.6822, 0.9524], ["Si", 0.773, 0.653, 0.4953], ["O", 0.81, 0.0628, 0.9565], ["O", 0.9772, 0.0017, 0.4736], ["O", 0.3845, 0.3351, 0.426], ["Si", 0.3156, 0.6757, 0.8685], ["O", 0.1806, 0.5955, 0.975], ["Si", 0.9546, 0.5857, 0.7651], ["Si", 0.1801, 0.6699, 0.7387], ["Si", 0.5505, 0.6411, 0.9123], ["O", 0.0546, 0.6061, 0.8787], ["O", 0.2603, 0.7787, 0.7488], ["Si", 0.7759, 0.7653, 0.7471], ["Si", 0.1099, 0.8784, 0.6557], ["Si", 0.0823, 0.1468, 0.935], ["O", 0.5836, 0.9416, 0.9151], ["O", 0.9367, 0.4854, 0.5469], ["O", 0.4814, 0.1638, 0.5917], ["O", 0.6202, 0.3084, 0.7784], ["O", 0.1404, 0.0134, 0.6444], ["O", 0.8932, 0.2636, 0.5948], ["Si", 0.6026, 0.7703, 0.6825], ["O", 0.1708, 0.2467, 0.4555], ["Si", 0.2717, 0.5155, 0.6988]]}, "definitions": "The barrier for holes is the channel's valence edge less the insulator's, and that for electrons is the insulator's conduction edge less the channel's. By our own rule, the glass's valence edge passes over one filled level for every 20 anions, which in oxides usually puts it 0.2 to 0.7 eV under the highest, and with nitrogen can put it further. Its conduction edge passes over up to as many empty levels that are spread over fewer than ten atoms.", "run_times": ["r²SCAN and HSE06 on the channel's crystal in our DFT code (8 atoms): 44 s on 16 vCPUs (Intel Xeon).", "melt, quench and vibrations of the glass with PET-MAD, 6 runs (117 atoms): 2,438 to 2,602 s each on 4 vCPUs (AMD EPYC).", "r²SCAN relaxation of the glass in our DFT code, 6 runs (117 atoms): 114 to 294 s each on 16 vCPUs (AMD EPYC, Intel Xeon).", "levels of the glass in our DFT code, once with HSE06 and twice with dielectric-dependent PBE0, 6 runs (117 atoms): 205 to 374 s each on 16 vCPUs (AMD EPYC, Intel Xeon).", "melt and quench of the insulator on the channel with PET-MAD, 10 runs (245 atoms): 572 to 2,098 s each on 16 vCPUs (AMD EPYC, Intel Xeon).", "r²SCAN relaxation of the stack in our DFT code, 10 runs (245 atoms): 222 to 817 s each on 16 vCPUs (AMD EPYC, Intel Xeon)."]}